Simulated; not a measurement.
{"formula": "NiCo5S8", "space_group": "F-43m", "property": "surface energy and work function", "of": {"face": "(1 1 1)", "terminations": ["half a plane of Co, with Ni at 0.67 Å beneath it as cut", "half a plane of Co, with Co at 0.68 Å and 3 S at 1.42 Å beneath it as cut"]}, "method": {"name": "r²SCAN on a slab", "program": "dft", "known_error": "In our r²SCAN tests on four faces of Fe and Ni, work functions were 0.25 to 1.0 eV too low, and Fe's mean surface energy matched measurement; other magnets' are untested."}, "notes": ["The slab was started in the crystal's magnetic order, and no other was tried at the face.", "The surface stress is rough: in our test on one face of a metal, it went from 0.8 to 1.9 N/m with the mesh and the thickness.", "The moments are sizes, for each element's outermost atoms, however deep those lie. Each is within a sphere whose radius is about 0.4 of its atom's shortest bond, so a change in that bond at the face changes the value by that alone.", "The cut leaves half of one plane on each side, and a face that ends in a whole plane can have very different values.", "The cut breaks 10.5 Co–S (2.21 to 2.25 Å) and 2.6 Ni–S (2.19 Å) bonds per nm², for the two new faces together.", "The slab's two sides differ, so its energy and stress are their means, and any pair of numbers is in the order of the terminations.", "The slab is bare and stoichiometric. A learned potential (PET-OMat) chose its cut and starting positions, from which r²SCAN relaxed it, with its middle held. A reconstruction may have been missed, and no other thickness was tried.", "The remaining notes are on the crystal's structure and ground state.", "Without a U, r²SCAN can turn an insulating sulfide or selenide with moments into a metal, as r²SCAN did GaV₄S₈ in our tests, though most such metals had no gap in HSE06 either.", "r²SCAN can give a metal moments that are too large, or that the real one lacks, and can choose the wrong order."], "structure": {"cell": {"a": 9.374}, "sites": [["Ni", "4a", 0, 0, 0], ["Co", "4c", 0.25, 0.25, 0.25], ["Co", "16e", 0.6255, 0.6255, 0.6255], ["S", "16e", 0.3858, 0.3858, 0.3858], ["S", "16e", 0.865, 0.865, 0.865]], "relaxed_in": "r²SCAN", "starting_structure": "a calculated one from the Materials Project", "slab": {"atoms": 56, "thickness_A": 10.8, "surface_cell": {"a": 6.63, "b": 11.48, "gamma": 90.0}}}, "values": {"mean_surface_energy_J_per_m2": 1.13, "work_function_eV": [4.69, 4.79], "mean_tensile_surface_stress_averaged_over_directions_N_per_m": -0.5, "outer_atoms_move_out_from_slab_middle_A": [{"Co": -0.31}, {"Co": -0.72}], "moment_within_spheres_of_topmost_atoms_μB": [{"Ni": 0.76, "Co": 1.92}, {"Ni": 0.79, "Co": 1.58}], "their_moment_within_spheres_in_the_crystal_μB": [{"Ni": 0.69, "Co": 0.02}, {"Ni": 0.69, "Co": 0.02}]}, "ground_state": {"method": "r²SCAN", "program": "dft", "energy_above_hull_meV_per_atom": 7, "magnetic_order": "ferrimagnetic"}, "notes_on_the_results": {"notes": ["Another cut of this face gives 1.15 J/m², as the mean of its two sides."]}, "run_times": {"this_property": ["The learned potential PET-OMat, first guess at the structure, which DFT may not use (14 atoms): 13 s on 4 vCPUs (AMD EPYC).", "The learned potential PET-OMat, screening and relaxations of candidate slabs, 4 runs: from 54 s (at most 96 atoms, 1 face) to 5.8 min (at most 96 atoms, 7 faces) on 16 vCPUs (AMD EPYC), summing to 11 min.", "r²SCAN relaxation in a fixed cell, 4 runs (spin-polarised, cell with vacuum): from 49 s (28 atoms, 36 k-points, 5 steps) to 7.2 min (56 atoms, 24 k-points, 6 steps) on 16 vCPUs (AMD EPYC), summing to 16 min.", "r²SCAN single point, 8 runs (spin-polarised): from 52 s (28 atoms, 81 k-points, cell with vacuum) to 6.9 min (28 atoms, 540 k-points) on 16 vCPUs, summing to 32 min.", "Together these used 16 vCPU-hours.", "These runs were for 4 cuts of its faces together."]}}